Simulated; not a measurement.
{"formula": "PbSc2NpO8", "space_group": "Cmmm", "property": "electric field gradients and quadrupole couplings", "method": {"name": "r²SCAN", "program": "dft", "known_error": "In our tests on 74 crystals, none a known magnet or with a U, 83 quadrupole couplings lay typically 10% from the measured ones, but small ones can be far off, and in four salts with nearly degenerate d orbitals Fe's Mössbauer splittings were mostly 1.6 to 3 times too large."}, "notes": ["The gradients are for atoms at rest. Vzz is the tensor's principal value of largest size. A coupling is the size of eQVzz/h, for the isotope's tabulated quadrupole moment Q (Stone, IAEA, INDC(NDS)-0833, 2021). A site's number counts its element's sites in the structure's order.", "Spin–orbit coupling is left out, which can move the gradients at and beside Pb and Np. In our tests it moved some heavy elements' by next to nothing, and Bi's in Bi₂Se₃ by over half.", "We haven't compared a gradient at Pb with measurement, so the known error doesn't cover it.", "The gradients are those of the magnetic state, whose order, uneven filling of the orbitals or slight distortion can give a site a gradient or an asymmetry that the structure's symmetry forbids. Where it makes a site's atoms differ, the largest is given. An NQR line leaves out the hyperfine field of that order, which would split it.", "The remaining notes are on the crystal's structure and ground state.", "A partly filled 5f shell has several states in r²SCAN, and a calculation can end in one that is up to 0.1 eV per atom above the lowest, with another gap and another ranking of the magnetic orders.", "The ground state's moments on neptunium are the spins alone, without the orbital moments that spin–orbit coupling brings. The real moments on neptunium, and their order, may be quite different, or they may vanish.", "r²SCAN puts the filled 5f levels of neptunium too high and the empty ones too low, so the real gap may be much wider than r²SCAN's, as it was by 1.5 to 2 eV in our tests of three dioxides.", "r²SCAN can choose the wrong magnetic order, or give one to a crystal that really has none."], "structure": {"cell": {"a": 6.728, "b": 6.979, "c": 6.669}, "sites": [["Pb", "2a", 0, 0, 0], ["Sc", "4l", 0, 0.5, 0.2457], ["Np", "2d", 0, 0, 0.5], ["O", "4g", 0.3078, 0, 0], ["O", "4h", 0.3004, 0, 0.5], ["O", "8n", 0, 0.1986, 0.2644]], "relaxed_in": "r²SCAN", "starting_structure": "a calculated one from the Alexandria database"}, "values": {"sites": {"Pb": {"Vzz_1e21_V_per_m2": -32.3, "asymmetry": 0.55}, "Sc": {"Vzz_1e21_V_per_m2": 2.69, "asymmetry": 0.44, "Vzz_axis": "along a", "isotope": "45Sc", "quadrupole_coupling_size_MHz": 14.3, "highest_NQR_line_MHz": 3.01}, "Np": {"Vzz_1e21_V_per_m2": null}, "O1": {"Vzz_1e21_V_per_m2": 11.3, "asymmetry": 0.21, "isotope": "17O", "quadrupole_coupling_size_MHz": 7.02, "highest_NQR_line_MHz": 2.09}, "O2": {"Vzz_1e21_V_per_m2": 3.29, "asymmetry": 0.65, "isotope": "17O", "quadrupole_coupling_size_MHz": 2.04, "highest_NQR_line_MHz": 0.57}, "O3": {"Vzz_1e21_V_per_m2": -5.04, "asymmetry": 0.68, "isotope": "17O", "quadrupole_coupling_size_MHz": 3.12, "highest_NQR_line_MHz": 0.87}}}, "ground_state": {"method": "r²SCAN", "program": "dft", "energy_above_hull_meV_per_atom": 41, "magnetic_order": "antiferromagnetic"}, "notes_on_the_results": {"notes": ["In 10²¹ V/m², Vzz comes out as +27.0 (asymmetry 0.61) at Np. That isn't given as a value, since the f shell may be partly filled, and this calculation can't be relied on for which of its orbitals are filled."]}, "run_times": {"this_property": ["r²SCAN single point with electric field gradients (24 atoms, 128 k-points, spin-polarised): 40 s on 16 vCPUs (Intel Xeon)."]}}